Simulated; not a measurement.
{"formula": "Ba2AgZn4In3", "space_group": "P-4m2", "property": "optical response and colour of a metal", "method": {"name": "r²SCAN", "program": "dft", "known_error": "In our tests on 21 metals, its reflectance near 633 nm missed the measured one by 4 percentage points in the median, but by 19 to 28 in copper, TiN and AuAl₂, and in an earlier test by 38 in VN."}, "notes": ["The spectrum is that of independent particles, without local fields or spin–orbit coupling. The free electrons' damping isn't calculated, but taken as 0.1 eV. The transitions between bands are smeared by 0.1 eV, and their lifetimes, which would smooth peaks and dips, are left out.", "A reflectance is a flat surface's at normal incidence, and the colour is that of its mirror reflection in daylight. They and ε are means over polarisations. The film is free-standing and has that mean ε, and the sunlight is AM1.5G. The sphere is far smaller than the wavelength, and a value for a range is a mean over photon energy.", "The lowest plasmon is taken as the first energy at which ε₁ rises through zero with an ε₂ under 2, or under 5 if that zero is sharp. The strongest peak of energy loss can lie far higher. Over 8 eV ε₁ often grazes zero, so the plasmon can be many eV wide, and another zero could have counted. Its energy hasn't been tested against measurement."], "values": {"unscreened_plasma_energy_of_free_electrons_eV": 4.14, "least_unscreened_plasma_energy_over_polarisations_eV": 3.2, "polarisation_of_plasmon_and_onset": "across c", "lowest_plasmon_eV": 10.23, "interband_onset_eV": null, "reflectance_percent": {"450 nm": 53, "550 nm": 61, "633 nm": 63, "650 nm": 64}, "permittivity_at_633_nm": {"ε1": -7.9, "ε2": 20}, "interband_ε2": {"0.5 eV": 73, "0.75 eV": 44, "1 eV": 34, "1.25 eV": 22, "1.5 eV": 20, "2 eV": 19, "3 eV": 10, "5 eV": 4.6}, "plasmonic_quality_−ε1/ε2_at_633_nm": 0.4, "colour_CIELAB": {"L*": 82, "a*": 0, "b*": 6, "C*": 6}, "sunlight_absorbed_by_an_opaque_piece_percent": 37, "daylight_through_a_10_nm_film_percent": 26, "width_of_hyperbolic_range_eV": 0.0, "absorption_of_a_small_sphere_in_water_um2_per_um3": {"400 to 700 nm": 20, "700 to 1350 nm": 5.5}, "mean_interband_ε2_from_800_to_2500_nm": 35}, "structure": {"cell": {"a": 4.772, "c": 10.982}, "sites": [["Ba", "2g", 0, 0.5, 0.2523], ["Ag", "1a", 0, 0, 0], ["Zn", "1c", 0.5, 0.5, 0.5], ["Zn", "1d", 0, 0, 0.5], ["Zn", "2g", 0, 0.5, 0.8788], ["In", "1b", 0.5, 0.5, 0], ["In", "2g", 0, 0.5, 0.6285]], "relaxed_in": "r²SCAN", "starting_structure": "a calculated one from the Alexandria database"}, "ground_state": {"method": "r²SCAN", "program": "dft", "energy_above_hull_meV_per_atom": 69, "magnetic_order": "none"}, "notes_on_the_results": {"notes": ["The free electrons' plasma energy is 4.14 eV (4.5 across c and 3.2 along c). The plasmon is given for light polarised across c, where the crystal conducts best. That polarisation's ε₁ first rises through zero at 1.49 eV, but with an ε₂ of 22 that is too damped to count as a plasmon. The lowest zero that is sharp, or has little loss, is the plasmon at 10.23 eV.", "For light polarised across c, the ε₂ of the transitions between bands is already over 1 at 0.3 eV, the lowest energy that is looked at, so no onset is given. A clear window, in which it stays under 1 just above the plasmon, is looked for only where the plasmon lies under 5 eV.", "The absorption of a small sphere of it in water has no strong, clear peak between 0.5 and 5 eV, but rises to 117 μm² per μm³ by 5 eV. The sphere's plasmon needs ε₁ near −3.5 and a small ε₂.", "From 1.49 eV to 1.70 eV, ε₁ is negative for one polarisation and positive for another. But to count as hyperbolic it has to be larger in size than ε₂ in both, and no such range is 0.05 eV wide. Within that stretch it comes nearest at 1.60 eV, where ε is 1.7 + 25i across c and −9.6 + 17i along c."]}, "run_times": {"this_property": ["r²SCAN single point with independent-particle optics (10 atoms, 256 k-points, 128-point k-mesh for the optics, 145 bands, k·p interpolation between the k-points): 69 s on 4 vCPUs (AMD EPYC)."]}}